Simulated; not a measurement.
{"material": "amorphous Hf₈₇Si₁₃ oxide", "family": "amorphous high-κ oxides", "design": {"base": "Hf", "second": "Si", "second_percent": 13, "third": null, "third_percent": 0, "fourth": null, "fourth_percent": 0, "nitrogen": 0}, "nominal_atomic_percent": {"Hf": 29.0, "O": 66.67, "Si": 4.33}, "method": "One cell of this glass, which learned potentials quenched from the melt and DFT then relaxed. One cell's values scatter about the glass's. Springs kept the hot anions from pairing. So fast a quench leaves more disorder than a real glass has, and the composition may really crystallise or unmix. VASP then calculated the cells in r²SCAN+rVV10 at one k-point, without spin. A cell counts as relaxed if no force is over 0.15 eV/Å. A learned potential proposes how the ions follow a strain or a field, and directions in which it slides are pinned. That can leave one cell's modulus a fifth too high. The moduli are Voigt's averages, an upper bound. Neighbours are counted within 1.32 times the cation's usual distance to its three nearest anions, and their means are over the cations. The mean bond length averages each kind of bond's median. The formation energy is from the elements' crystals and molecules, whose runs had their own cutoff and k-meshes, with no correction. The electrons' responses are plain r²SCAN's. The spectrum is of independent electrons on a finer mesh, with the empty bands raised by HSE06's shift. Tauc's line is fitted where α is 30,000 to 200,000 per cm, and no gap is given where it ends well below the cells' lowest transitions. The index is at 633 nm, from ε∞ in a finite field, with that spectrum's dispersion.", "check_against_measurements": {"summary": "Against measurements on dense films and bulk glasses of oxides and oxynitrides, this method's mean error, and its root-mean-square error in a change, were: density 1% low and 5% (45 cases); Young's modulus 18% low and 21% (29 cases); index 1% high and 3% (34 cases); dielectric constant κ 3% low and 37% (76 cases); Tauc gap 13% low and 23% (31 cases, and 1 with no value). Over amorphous materials of all sorts, they were 1% high and 2% for 50 bond lengths, and 1% high and 13% for 53 coordination numbers. No formation energy or thermal conductivity was compared.", "properties": {"density": {"bar": "met", "least_change_taken_as_resolved": "12%"}, "Young's modulus": {"bar": "missed, with an error in a change of 21% (23% among films), against a bar of 11% and 64% for predicting no change", "least_change_taken_as_resolved": "26%"}, "refractive index": {"bar": "missed, with an error in a change of 4.1% among films, against a bar of 3.5% and 19% for predicting no change", "least_change_taken_as_resolved": "7%"}, "dielectric constant κ": {"bar": "missed, with an error in a change of 37% (45% among films), against a bar of 15% and 90% for predicting no change", "least_change_taken_as_resolved": "57%"}, "Tauc gap": {"bar": "missed, with an error in a change of 23%, against a bar of 9% and 39% for predicting no change", "least_change_taken_as_resolved": "26%"}, "mean bond length": {"bar": "missed, with an error in a change of 2.7% among films, against a bar of 2% and 22% for predicting no change", "least_change_taken_as_resolved": "4%"}, "mean coordination number": {"bar": "missed, with an error in a change of 13% (15% among films), against a bar of 10% and 69% for predicting no change", "least_change_taken_as_resolved": "17%"}}}, "atoms_in_the_cell": {"Hf": 29, "O": 66, "Si": 4}, "density_g_per_cm3": 9.039, "youngs_modulus_gpa": 174.062, "mean_coordination": 6.394, "mean_bond_length_angstrom": 2.076, "formation_energy_ev_per_atom": -3.658, "bulk_modulus_gpa": 153.102, "shear_modulus_gpa": 66.41, "failures": [], "structure_from_the_learned_potential": {"cubic_cell_side_angstrom": 10.545, "positions_angstrom": {"Hf": [[3.147, 0.309, 1.015], [1.778, 4.393, 0.901], [10.364, 6.299, 8.31], [7.571, 10.044, 8.558], [8.934, 4.875, 1.264], [5.177, 5.791, 5.64], [5.221, 5.561, 2.296], [5.542, 0.875, 3.174], [9.711, 7.955, 0.558], [9.238, 2.451, 9.313], [7.397, 8.011, 3.007], [0.234, 2.026, 1.958], [7.747, 3.291, 3.943], [10.42, 1.062, 6.397], [6.002, 2.462, 6.863], [0.269, 4.748, 4.176], [2.047, 4.251, 6.972], [4.66, 4.826, 9.098], [8.22, 0.26, 1.246], [8.755, 4.274, 6.66], [6.172, 2.62, 0.22], [5.519, 8.339, 0.044], [2.7, 1.033, 5.291], [1.968, 8.304, 6.127], [4.376, 8.585, 4.08], [2.516, 7.648, 9.505], [4.268, 10.442, 7.744], [0.196, 9.868, 3.348], [1.85, 7.042, 2.618]], "O": [[7.077, 1.82, 2.177], [7.38, 1.152, 9.988], [3.222, 4.81, 2.336], [4.409, 6.799, 9.634], [1.022, 6.577, 4.349], [0.476, 5.504, 2.146], [3.618, 7.179, 5.46], [8.534, 7.766, 4.655], [9.471, 3.487, 2.781], [9.424, 0.876, 2.869], [5.868, 6.897, 3.991], [6.051, 7.106, 6.824], [2.117, 2.242, 0.516], [0.926, 1.018, 4.336], [9.485, 6.14, 10.171], [0.004, 7.786, 6.636], [7.927, 3.642, 0.033], [8.489, 6.269, 7.426], [7.781, 2.899, 7.8], [3.828, 7.325, 2.55], [7.048, 4.558, 2.499], [9.244, 2.544, 5.526], [0.253, 4.965, 6.297], [1.564, 3.327, 2.901], [9.819, 9.882, 5.287], [4.026, 1.736, 6.765], [6.478, 9.616, 1.399], [2.589, 3.681, 9.058], [3.109, 8.68, 7.85], [8.724, 9.445, 10.247], [7.041, 7.846, 9.221], [4.12, 4.692, 7.056], [3.117, 0.839, 9.281], [1.363, 0.292, 1.923], [6.235, 7.038, 1.412], [1.872, 6.154, 8.03], [3.901, 10.193, 2.817], [3.701, 2.151, 3.808], [1.966, 8.872, 4.12], [2.152, 6.261, 0.427], [4.751, 1.507, 1.245], [1.563, 10.309, 6.566], [9.946, 4.219, 8.413], [6.251, 0.519, 7.246], [4.73, 4.463, 4.057], [1.518, 2.383, 6.421], [6.176, 9.569, 3.92], [5.513, 9.827, 9.2], [6.478, 5.331, 8.65], [10.521, 3.662, 0.447], [3.938, 9.918, 5.657], [9.138, 0.733, 7.932], [9.748, 1.291, 0.387], [0.505, 7.962, 9.44], [8.855, 4.931, 4.668], [5.36, 2.868, 8.917], [0.666, 1.855, 8.751], [8.186, 8.867, 7.096], [8.975, 9.171, 2.295], [3.465, 9.016, 0.213], [2.365, 4.346, 4.945], [8.681, 6.77, 1.932], [5.036, 4.386, 0.532], [0.732, 8.397, 1.771], [6.343, 1.939, 4.738], [6.736, 4.247, 5.835]], "Si": [[9.191, 8.485, 5.921], [7.024, 6.73, 8.043], [2.094, 2.114, 9.396], [3.203, 3.744, 3.66]]}}, "structure_relaxed_by_dft": {"cubic_cell_side_angstrom": 10.524, "positions_angstrom": {"Hf": [[3.141, 0.312, 1.034], [1.79, 4.373, 0.898], [10.354, 6.282, 8.291], [7.546, 10.03, 8.541], [8.931, 4.865, 1.264], [5.173, 5.769, 5.631], [5.207, 5.566, 2.283], [5.548, 0.87, 3.163], [9.697, 7.934, 0.545], [9.216, 2.449, 9.297], [7.398, 7.983, 2.995], [0.236, 2.008, 1.992], [7.727, 3.278, 3.931], [10.398, 1.059, 6.386], [5.972, 2.47, 6.855], [0.268, 4.749, 4.174], [2.026, 4.225, 6.964], [4.625, 4.82, 9.08], [8.203, 0.263, 1.237], [8.727, 4.273, 6.644], [6.159, 2.632, 0.233], [5.493, 8.323, 0.057], [2.688, 1.005, 5.245], [1.957, 8.243, 6.091], [4.391, 8.573, 4.082], [2.512, 7.65, 9.48], [4.253, 10.418, 7.714], [0.189, 9.814, 3.335], [1.883, 7.007, 2.611]], "O": [[7.073, 1.833, 2.175], [7.353, 1.158, 9.97], [3.166, 4.902, 2.383], [4.395, 6.79, 9.62], [1.046, 6.58, 4.367], [0.478, 5.495, 2.154], [3.621, 7.151, 5.434], [8.541, 7.748, 4.634], [9.459, 3.476, 2.786], [9.385, 0.854, 2.872], [5.874, 6.876, 3.986], [6.033, 7.092, 6.818], [2.114, 2.225, 0.528], [0.914, 1.025, 4.281], [9.479, 6.109, 10.15], [10.52, 7.771, 6.635], [7.915, 3.64, 0.027], [8.472, 6.254, 7.431], [7.757, 2.9, 7.785], [3.864, 7.357, 2.509], [7.027, 4.547, 2.483], [9.227, 2.544, 5.514], [0.24, 4.969, 6.292], [1.581, 3.328, 2.891], [9.8, 9.865, 5.277], [4.0, 1.731, 6.74], [6.444, 9.617, 1.402], [2.571, 3.673, 9.06], [3.09, 8.658, 7.813], [8.708, 9.437, 10.217], [7.03, 7.823, 9.232], [4.107, 4.662, 7.04], [3.115, 0.825, 9.269], [1.35, 0.259, 1.907], [6.252, 7.017, 1.399], [1.887, 6.144, 7.998], [3.881, 10.199, 2.847], [3.688, 2.163, 3.787], [1.982, 8.857, 4.102], [2.137, 6.245, 0.408], [4.748, 1.505, 1.248], [1.565, 10.275, 6.51], [9.952, 4.192, 8.385], [6.23, 0.533, 7.239], [4.723, 4.453, 4.037], [1.509, 2.366, 6.375], [6.189, 9.548, 3.908], [5.493, 9.788, 9.173], [6.45, 5.315, 8.64], [10.511, 3.655, 0.456], [3.954, 9.897, 5.639], [9.11, 0.74, 7.918], [9.73, 1.299, 0.399], [0.502, 7.949, 9.42], [8.83, 4.929, 4.654], [5.342, 2.87, 8.908], [0.668, 1.838, 8.723], [8.153, 8.844, 7.081], [8.963, 9.144, 2.266], [3.444, 9.008, 0.221], [2.353, 4.345, 4.949], [8.68, 6.748, 1.93], [4.967, 4.37, 0.548], [0.733, 8.35, 1.776], [6.325, 1.932, 4.731], [6.718, 4.238, 5.815]], "Si": [[9.171, 8.469, 5.916], [7.007, 6.72, 8.043], [2.09, 2.094, 9.384], [3.187, 3.754, 3.658]]}}, "run_times": ["melt and quench on the learned potential PET-MAD-S 1.6 (with VASP's single points, to correct its pressure), 6 runs (99 to 102 atoms): 3,299 to 7,846 s each on 4 vCPUs (AMD EPYC, Intel Xeon).", "r²SCAN+rVV10 relaxation in VASP, 6 runs (99 to 102 atoms): 262 to 2,889 s each on 16 vCPUs (AMD EPYC, Intel Xeon).", "r²SCAN response to a field in VASP, 4 runs (99 to 102 atoms): 1,080 to 2,106 s each on 16 vCPUs (AMD EPYC, Intel Xeon).", "r²SCAN+rVV10 force constants in VASP, 4 runs (99 to 102 atoms): 465 to 828 s each on 16 vCPUs (AMD EPYC, Intel Xeon).", "r²SCAN+rVV10 elastic constants in VASP, 6 runs (99 to 102 atoms): 821 to 1,371 s each on 16 vCPUs (AMD EPYC, Intel Xeon).", "HSE06 levels in VASP, 4 runs (99 to 102 atoms): 120 to 216 s each on 16 vCPUs (AMD EPYC, Intel Xeon).", "r²SCAN optical spectrum in VASP, 4 runs (99 to 102 atoms): 606 to 783 s each on 16 vCPUs (AMD EPYC, Intel Xeon)."]}